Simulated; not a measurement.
{"material": "amorphous Ga₃₈In₃₇Sn₂₅ oxide", "family": "amorphous oxide semiconductors", "design": {"base": "Sn", "second": "Ga", "second_percent": 38, "third": "In", "third_percent": 37, "fourth": null, "fourth_percent": 0}, "nominal_atomic_percent": {"Ga": 14.48, "In": 14.1, "O": 61.9, "Sn": 9.52}, "method": "One cell of this glass, which learned potentials quenched from the melt and DFT then relaxed. One cell's values scatter about the glass's. Springs kept the hot anions from pairing. So fast a quench leaves more disorder than a real glass has, and the composition may really crystallise or unmix. VASP then calculated the cells in r²SCAN+rVV10 at one k-point, without spin. A cell counts as relaxed if no force is over 0.15 eV/Å. A learned potential proposes how the ions follow a strain or a field, and directions in which it slides are pinned. That can leave one cell's modulus a fifth too high. The moduli are Voigt's averages, an upper bound. Neighbours are counted within 1.32 times the cation's usual distance to its three nearest anions, and their means are over the cations. The mean bond length averages each kind of bond's median. The formation energy is from the elements' crystals and molecules, whose runs had their own cutoff and k-meshes, with no correction. The electrons' responses are plain r²SCAN's. ε∞ is from our DFT code, by perturbation theory on a 3×3×3 mesh, with the cells as VASP had relaxed them. The ions' part of κ is VASP's, with Born charges from a finite field at one k-point. The spectrum is VASP's, of independent electrons on a 3×3×3 mesh, with the empty bands raised by HSE06's shift. Tauc's line is fitted where α is 30,000 to 200,000 per cm, and no gap is given where it ends well below the cells' lowest transitions. The index is at 633 nm, from our DFT code's ε∞, with that spectrum's dispersion.", "check_against_measurements": {"summary": "Against measurements on dense films and bulk glasses of oxides and oxynitrides, this method's mean error, and its root-mean-square error in a change, were: density 1% low and 5% (45 cases); Young's modulus 18% low and 21% (29 cases); index 1% high and 3% (34 cases); dielectric constant κ 3% low and 37% (76 cases); Tauc gap 13% low and 23% (31 cases, and 1 with no value). Over amorphous materials of all sorts, they were 1% high and 2% for 50 bond lengths, and 1% high and 13% for 53 coordination numbers. No formation energy or thermal conductivity was compared. Those cases had ε∞ from VASP's finite field at one k-point, so the index and κ with our DFT code's ε∞ haven't been compared with measurements.", "properties": {"density": {"bar": "met", "least_change_taken_as_resolved": "12%"}, "Young's modulus": {"bar": "missed, with an error in a change of 21% (23% among films), against a bar of 11% and 64% for predicting no change", "least_change_taken_as_resolved": "26%"}, "refractive index": {"bar": "missed, with an error in a change of 4.1% among films, against a bar of 3.5% and 19% for predicting no change", "least_change_taken_as_resolved": "7%"}, "dielectric constant κ": {"bar": "missed, with an error in a change of 37% (45% among films), against a bar of 15% and 90% for predicting no change", "least_change_taken_as_resolved": "57%"}, "mean bond length": {"bar": "missed, with an error in a change of 2.7% among films, against a bar of 2% and 22% for predicting no change", "least_change_taken_as_resolved": "4%"}, "mean coordination number": {"bar": "missed, with an error in a change of 13% (15% among films), against a bar of 10% and 69% for predicting no change", "least_change_taken_as_resolved": "17%"}}}, "atoms_in_the_cell": {"Ga": 14, "In": 14, "O": 60, "Sn": 9}, "density_g_per_cm3": 6.246, "youngs_modulus_gpa": 119.813, "mean_coordination": 5.297, "mean_bond_length_angstrom": 2.048, "formation_energy_ev_per_atom": -1.878, "static_dielectric_constant": 13.498, "refractive_index": 2.06, "bulk_modulus_gpa": 113.393, "shear_modulus_gpa": 45.25, "electronic_dielectric_constant": 4.061, "hse06_gap_between_levels_at_gamma_ev": 2.51, "failures": [], "structure_from_the_learned_potential": {"cubic_cell_side_angstrom": 10.726, "positions_angstrom": {"Ga": [[5.325, 6.5, 1.612], [6.383, 4.522, 5.775], [3.642, 3.556, 7.13], [10.481, 9.7, 6.705], [5.907, 5.994, 9.179], [8.412, 9.585, 3.847], [10.041, 10.446, 0.549], [5.35, 9.463, 0.559], [5.27, 0.469, 8.601], [9.629, 1.904, 5.834], [3.792, 5.4, 4.184], [2.684, 8.117, 1.798], [9.807, 2.552, 2.708], [5.588, 7.43, 6.276]], "In": [[1.202, 7.575, 4.712], [2.97, 7.958, 7.55], [8.01, 9.439, 9.335], [0.237, 7.471, 10.252], [9.231, 4.352, 10.596], [2.835, 5.39, 9.972], [6.162, 1.322, 5.457], [3.095, 0.013, 6.171], [7.738, 3.156, 8.172], [0.715, 5.482, 7.389], [8.636, 6.38, 4.56], [0.753, 2.298, 8.174], [0.695, 5.469, 2.296], [5.133, 9.35, 3.816]], "O": [[6.915, 10.245, 4.556], [6.94, 4.414, 9.87], [7.358, 7.254, 9.151], [7.913, 2.195, 6.314], [3.009, 9.914, 8.318], [2.783, 2.79, 2.933], [9.981, 9.469, 4.885], [0.215, 1.268, 1.814], [3.278, 3.634, 0.234], [8.919, 0.4, 10.073], [4.707, 6.14, 10.631], [8.499, 3.325, 1.728], [5.938, 2.424, 3.695], [1.482, 0.859, 4.711], [4.298, 8.585, 5.62], [1.778, 6.748, 0.894], [1.496, 9.181, 6.247], [7.824, 7.898, 3.298], [0.885, 9.526, 0.051], [5.2, 5.882, 5.311], [2.322, 6.202, 3.477], [10.365, 0.748, 7.106], [2.115, 6.541, 6.257], [9.205, 8.547, 0.137], [1.28, 1.444, 9.987], [0.285, 3.708, 3.51], [3.552, 9.028, 0.341], [2.914, 0.793, 1.326], [9.928, 6.359, 6.219], [7.078, 5.71, 1.681], [9.731, 6.105, 0.937], [9.523, 9.925, 2.344], [9.429, 8.729, 7.881], [6.41, 8.041, 0.959], [5.631, 2.655, 1.247], [0.536, 3.981, 0.755], [5.464, 10.54, 2.033], [5.38, 3.133, 6.407], [3.043, 4.159, 5.389], [0.192, 3.238, 6.185], [1.79, 6.886, 8.934], [10.368, 6.798, 3.518], [6.381, 1.908, 9.018], [4.032, 1.273, 9.679], [7.575, 4.591, 4.331], [9.959, 5.987, 8.945], [4.896, 7.084, 7.941], [5.157, 0.184, 6.852], [7.392, 5.065, 7.25], [7.42, 7.51, 6.063], [1.701, 9.041, 3.124], [4.209, 0.475, 4.345], [9.53, 1.331, 4.081], [9.656, 3.215, 8.916], [5.997, 9.841, 9.6], [1.963, 4.111, 8.28], [4.887, 4.994, 2.729], [4.524, 4.384, 8.641], [2.599, 1.986, 6.819], [4.341, 7.778, 2.628]], "Sn": [[5.11, 3.066, 10.108], [8.229, 7.353, 1.406], [6.682, 3.911, 2.552], [8.565, 6.79, 7.645], [0.384, 10.576, 3.43], [4.433, 1.52, 2.573], [1.696, 2.855, 4.755], [1.815, 2.47, 1.01], [2.557, 10.586, 10.174]]}}, "structure_relaxed_by_dft": {"cubic_cell_side_angstrom": 10.703, "positions_angstrom": {"Ga": [[5.338, 6.482, 1.619], [6.366, 4.517, 5.764], [3.631, 3.564, 7.126], [10.466, 9.682, 6.703], [5.895, 5.986, 9.167], [8.395, 9.579, 3.855], [10.008, 10.446, 0.541], [5.337, 9.424, 0.565], [5.248, 0.459, 8.576], [9.616, 1.917, 5.824], [3.768, 5.433, 4.174], [2.678, 8.042, 1.834], [9.782, 2.536, 2.695], [5.582, 7.441, 6.279]], "In": [[1.125, 7.553, 4.71], [2.957, 7.949, 7.51], [7.98, 9.41, 9.331], [0.235, 7.466, 10.205], [9.205, 4.325, 10.558], [2.826, 5.392, 9.96], [6.135, 1.338, 5.456], [3.068, 0.019, 6.15], [7.738, 3.138, 8.161], [0.723, 5.466, 7.363], [8.59, 6.368, 4.552], [0.787, 2.285, 8.155], [0.665, 5.45, 2.269], [5.125, 9.338, 3.821]], "O": [[6.902, 10.239, 4.581], [6.944, 4.402, 9.86], [7.342, 7.247, 9.119], [7.896, 2.203, 6.299], [3.002, 9.897, 8.307], [2.776, 2.779, 2.927], [9.977, 9.42, 4.879], [0.22, 1.252, 1.804], [3.274, 3.629, 0.232], [8.839, 0.422, 10.077], [4.694, 6.131, 10.62], [8.475, 3.302, 1.711], [5.924, 2.418, 3.691], [1.476, 0.856, 4.71], [4.269, 8.575, 5.615], [1.77, 6.708, 0.867], [1.496, 9.158, 6.24], [7.764, 7.899, 3.307], [0.872, 9.512, 0.028], [5.201, 5.895, 5.29], [2.296, 6.231, 3.432], [10.355, 0.755, 7.095], [2.106, 6.516, 6.213], [9.188, 8.527, 0.136], [1.283, 1.435, 9.971], [0.284, 3.702, 3.501], [3.532, 8.989, 0.373], [2.908, 0.774, 1.337], [9.93, 6.38, 6.176], [7.092, 5.693, 1.697], [9.714, 6.083, 0.908], [9.5, 9.889, 2.341], [9.427, 8.712, 7.889], [6.423, 8.011, 0.938], [5.628, 2.639, 1.239], [0.524, 3.953, 0.748], [5.477, 10.516, 2.033], [5.36, 3.131, 6.398], [3.045, 4.16, 5.371], [0.204, 3.254, 6.169], [1.781, 6.877, 8.893], [10.294, 6.795, 3.461], [6.368, 1.897, 8.986], [4.019, 1.272, 9.669], [7.569, 4.561, 4.32], [9.942, 5.963, 8.905], [4.87, 7.061, 7.927], [5.13, 0.185, 6.826], [7.394, 5.06, 7.231], [7.418, 7.521, 6.054], [1.684, 9.005, 3.125], [4.182, 0.475, 4.329], [9.513, 1.311, 4.076], [9.663, 3.199, 8.882], [5.964, 9.798, 9.57], [1.984, 4.109, 8.268], [4.872, 4.976, 2.724], [4.538, 4.386, 8.629], [2.596, 1.983, 6.806], [4.354, 7.75, 2.654]], "Sn": [[5.103, 3.051, 10.084], [8.246, 7.344, 1.44], [6.67, 3.894, 2.543], [8.561, 6.781, 7.623], [0.398, 10.544, 3.417], [4.432, 1.509, 2.563], [1.705, 2.854, 4.739], [1.822, 2.462, 1.006], [2.556, 10.548, 10.165]]}}, "run_times": ["r²SCAN response to a field in our DFT code, 4 runs (97 to 100 atoms): 26 s each on one H100."]}